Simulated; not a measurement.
{"material": "amorphous SiO₂/largely crystalline HfO₂ with an oxide layer of 75% Sn and 25% Mo", "family": "dipole layers between amorphous silica and largely crystalline hafnia", "design": {"dopant": "Sn", "codopant": "Mo", "share": 25}, "added_cations_1e14_per_cm2": {"Mo": 1.81, "Sn": 5.44}, "method": "Learned potentials made this structure. NEP89 quenched the two films, and PET-MAD relaxed them, and then, with every mass set to 25 u, melted the middle of the stack at 5000 K, held it at 3200 K for 4.5 ps, cooled it to 1400 K in 9 ps and then to 100 K, and relaxed it. r²SCAN at 500 eV (PAW, Γ point, dipole correction) then relaxed it for up to 12 steps, towards 0.12 eV/Å. Atoms tagged 0 stayed where the potentials put them, and those tagged 2 moved as one body. The undoped stacks' and crystalline oxides' values were calculated beforehand in the DFT code, with the same PAW files. A threshold shift is the vacuum step of a blank, which is the same stack with a layer of HfO₂, less this stack's.", "check_against_measurements": "This method missed its check: for six elements, differences between mean shifts were 0.32 V off, where 0.25 was allowed and predicting no change gives 0.44. That supports a large change's direction, and not its size. The other quantities are unchecked. No measured shift was compared for Mo. No measured shift was compared for Sn.", "limits": "There is no silicon channel, gate metal or fixed charge, and the layer was put at the interface by hand. The potentials have no explicit long-range electrostatics. PET-MAD's energies favour large dipoles more than r²SCAN's do, so it probably exaggerates differences between layers. The slab's free faces can set its gap. The melt's height is fixed by an assumed volume for each oxide, which the added thickness mostly repeats.", "note": "This is one small glass. Its step scatters from glass to glass by 0.6 to 1.2 V, depending on the layer, so only the mean of many is a prediction. A state's shares are as the DFT code divides it among the atoms, and another division would give other shares.", "zero_of_the_shifts": "The blank only adds HfO₂ to HfO₂, which should shift nothing, yet its vacuum step lies 0.26 ± 0.05 V from that of the stack with no layer, for an unknown cause. So the zero of these shifts is unsure by about that much, and those from the blank were mostly more negative than the measured ones. This layer's mean shift is negative from the blank and positive from the stack with no layer, so the calculation doesn't show which way it moves a threshold.", "threshold_shift_of_all_cells_V": {"mean": -0.128, "standard_error": 0.074, "cells": 120, "mean_from_the_stack_with_no_layer": 0.146}, "r2SCAN": {"vacuum_step_hafnia_less_silica_eV": -1.536, "slab_gap_eV": 0.963, "highest_filled_state_shares": {"Si": 0.0, "O": 0.94, "Hf": 0.04, "Mo": 0.01, "Sn": 0.0}, "lowest_empty_state_shares": {"Si": 0.03, "O": 0.5, "Hf": 0.01, "Mo": 0.0, "Sn": 0.47}, "threshold_shift_V": -0.377, "largest_force_left_eV_per_angstrom": 1.054, "dopants": {"Mo": {"effective_coordination_number": 4.3, "oxygen_bond_angstrom": 1.835, "share_of_its_oxygens_on_Si": 0.0, "share_of_its_oxygens_on_Hf": 0.78}, "Sn": {"effective_coordination_number": 4.65, "oxygen_bond_angstrom": 2.007, "share_of_its_oxygens_on_Si": 0.54, "share_of_its_oxygens_on_Hf": 0.33}}, "Si_O_Si_bridges": 41, "oxygens_on_one_Si": 14, "O_O_bonds": 0}, "structure_from_the_learned_potentials": {"cell_angstrom": [10.5, 10.5, 30.0], "elements": "Si Si O O O O Si Si O Si Si Si O O Si O O O O O Si Si Si O Si Si O O Si Si O Si O O O O O Si Si O O O O O O O O O O O Si O Si O O O Si O O O Si O O O O O O O O Si Si O O O O O O O O Hf Hf O Hf Hf O O Hf O O Hf Hf O O O Hf O O O O O O O Hf O O Hf Hf Hf Hf O O Hf Hf O O O Hf Hf O O O O O O Hf O O Hf Hf O O O O Hf O O Hf O O O Hf O Hf O Mo O Sn O O O O O O O Mo Sn O O Sn Sn O Sn O Sn O O O O O O", "tags": "01010001011101111101010101100000111011110001101110110101101000011001101012222211222222211221121212121111111222211221222111212212121221111122111111111111111111111111111111", "positions_angstrom": [[0.085, 1.847, 6.486], [1.139, 8.282, 9.564], [5.733, 1.923, 9.149], [10.085, 3.743, 9.982], [9.48, 2.924, 5.855], [9.494, 8.159, 6.426], [8.336, 3.964, 6.482], [9.525, 2.435, 13.659], [6.788, 7.422, 6.196], [2.657, 2.925, 11.281], [5.546, 0.11, 12.238], [3.455, 3.03, 14.216], [6.843, 3.628, 5.907], [1.784, 9.276, 10.669], [2.553, 10.445, 11.478], [3.624, 2.932, 12.597], [0.084, 5.628, 12.663], [4.039, 7.299, 12.883], [8.656, 5.58, 6.377], [9.043, 6.426, 14.642], [0.212, 9.227, 6.777], [10.355, 4.382, 11.509], [4.4, 2.756, 8.754], [6.814, 3.064, 11.316], [8.275, 7.118, 6.858], [8.723, 7.083, 10.03], [2.079, 1.419, 10.998], [4.267, 8.167, 5.415], [3.259, 9.254, 6.165], [3.869, 7.798, 8.533], [1.657, 8.867, 6.054], [5.261, 3.991, 6.168], [8.212, 1.61, 14.062], [8.718, 5.615, 10.858], [3.391, 5.927, 16.894], [4.216, 2.88, 5.543], [2.225, 10.269, 13.045], [1.451, 0.692, 14.116], [0.105, 6.3, 14.153], [3.564, 3.323, 10.001], [1.594, 2.156, 5.937], [10.28, 0.24, 6.29], [2.362, 7.375, 8.961], [4.767, 8.1, 9.821], [1.449, 3.936, 11.559], [8.092, 7.309, 8.478], [5.959, 9.09, 12.739], [0.139, 1.289, 13.39], [8.364, 1.638, 9.638], [3.715, 9.208, 7.735], [6.892, 1.84, 10.307], [9.329, 3.377, 12.332], [5.203, 6.975, 6.094], [10.019, 3.519, 14.733], [8.313, 3.641, 8.062], [5.494, 1.035, 13.52], [2.411, 5.06, 15.972], [0.012, 2.103, 8.088], [7.765, 8.041, 10.926], [4.516, 6.73, 7.534], [3.172, 1.799, 6.214], [5.078, 5.465, 5.468], [3.427, 1.845, 7.825], [1.124, 10.181, 15.322], [10.34, 7.429, 10.078], [3.462, 0.288, 5.658], [4.916, 3.97, 7.78], [2.327, 1.935, 14.647], [4.164, 10.416, 11.396], [9.313, 2.744, 8.956], [1.441, 8.569, 15.396], [0.502, 9.185, 8.396], [6.851, 6.772, 13.083], [4.275, 4.132, 22.773], [1.798, 2.377, 24.53], [4.608, 5.882, 24.584], [9.857, 2.374, 24.585], [1.799, 5.879, 24.531], [8.013, 3.737, 19.005], [10.28, 8.946, 18.333], [3.165, 9.379, 23.057], [7.047, 9.38, 24.529], [5.752, 7.628, 24.159], [0.501, 4.124, 24.16], [4.275, 0.63, 22.773], [1.747, 7.629, 22.572], [0.5, 7.625, 24.159], [9.525, 2.086, 17.294], [0.345, 8.828, 20.533], [0.503, 0.625, 24.16], [8.416, 9.378, 23.057], [8.355, 2.02, 21.012], [3.06, 5.706, 20.923], [9.527, 0.626, 22.772], [4.951, 4.254, 20.513], [6.998, 7.625, 22.572], [10.311, 0.318, 19.065], [1.798, 9.377, 24.53], [0.665, 6.044, 19.939], [7.049, 5.88, 24.532], [6.502, 1.162, 16.512], [5.189, 10.027, 20.106], [5.101, 6.283, 17.954], [6.276, 9.079, 15.515], [7.503, 0.99, 18.715], [1.984, 7.56, 20.343], [9.489, 2.16, 19.314], [3.164, 5.881, 23.058], [5.75, 0.628, 24.16], [4.607, 9.378, 24.584], [7.045, 2.377, 24.529], [7.27, 7.58, 20.244], [7.59, 5.531, 15.762], [9.858, 5.876, 24.582], [1.747, 4.128, 22.574], [2.848, 0.731, 19.229], [8.414, 2.375, 23.058], [8.415, 5.876, 23.057], [4.605, 2.381, 24.585], [9.335, 5.217, 16.977], [3.254, 3.123, 20.691], [0.059, 3.914, 18.996], [9.525, 4.124, 22.773], [7.139, 6.031, 17.81], [3.165, 2.38, 23.057], [6.997, 0.627, 22.573], [7.088, 3.643, 16.329], [5.75, 4.129, 24.161], [6.574, 2.793, 18.061], [6.995, 4.13, 22.574], [5.73, 6.56, 15.861], [1.748, 0.63, 22.572], [9.526, 7.627, 22.77], [9.159, 5.498, 18.988], [0.996, 5.683, 15.402], [5.696, 6.204, 20.096], [6.803, 0.701, 20.55], [6.565, 8.665, 18.328], [4.276, 7.63, 22.771], [9.857, 9.376, 24.584], [1.313, 0.185, 20.465], [3.888, 7.763, 19.012], [1.527, 4.113, 20.474], [0.6, 8.146, 16.724], [3.821, 9.703, 18.943], [0.678, 2.197, 20.647], [5.504, 7.409, 11.497], [2.89, 9.346, 21.039], [8.335, 6.002, 20.874], [7.036, 4.285, 13.972], [1.879, 9.023, 18.758], [8.626, 9.646, 16.963], [3.012, 4.552, 14.555], [3.068, 8.359, 15.471], [6.894, 9.866, 16.995], [10.47, 3.611, 16.62], [8.95, 7.582, 18.944], [4.709, 2.877, 15.2], [6.514, 2.362, 14.676], [7.15, 4.863, 12.058], [7.863, 9.407, 20.923], [4.767, 7.795, 14.604], [5.028, 4.27, 18.477], [8.135, 8.459, 13.035], [6.675, 0.476, 11.147], [0.766, 7.807, 14.098], [5.741, 5.571, 10.892], [5.8, 2.477, 20.142], [1.885, 3.833, 16.923], [4.588, 10.078, 17.446]]}, "structure_after_r2SCAN": {"cell_angstrom": [10.5, 10.5, 30.0], "elements": "Si Si O O O O Si Si O Si Si Si O O Si O O O O O Si Si Si O Si Si O O Si Si O Si O O O O O Si Si O O O O O O O O O O O Si O Si O O O Si O O O Si O O O O O O O O Si Si O O O O O O O O Hf Hf O Hf Hf O O Hf O O Hf Hf O O O Hf O O O O O O O Hf O O Hf Hf Hf Hf O O Hf Hf O O O Hf Hf O O O O O O Hf O O Hf Hf O O O O Hf O O Hf O O O Hf O Hf O Mo O Sn O O O O O O O Mo Sn O O Sn Sn O Sn O Sn O O O O O O", "tags": "01010001011101111101010101100000111011110001101110110101101000011001101012222211222222211221121212121111111222211221222111212212121221111122111111111111111111111111111111", "positions_angstrom": [[0.085, 1.847, 6.486], [1.072, 8.172, 9.509], [5.733, 1.923, 9.149], [10.035, 3.862, 9.918], [9.48, 2.924, 5.855], [9.494, 8.159, 6.426], [8.336, 3.964, 6.482], [9.312, 2.328, 13.454], [6.788, 7.422, 6.196], [2.606, 2.679, 11.206], [5.503, -0.212, 12.05], [3.179, 2.828, 14.134], [6.843, 3.628, 5.907], [1.602, 9.068, 10.747], [2.452, 10.246, 11.441], [3.501, 2.611, 12.557], [-0.045, 5.603, 12.319], [3.551, 7.194, 12.986], [8.656, 5.58, 6.377], [8.689, 6.534, 14.105], [0.212, 9.227, 6.777], [10.369, 4.182, 11.47], [4.4, 2.756, 8.754], [6.638, 2.735, 11.418], [8.275, 7.118, 6.858], [8.761, 7.021, 9.954], [2.083, 1.192, 10.806], [4.267, 8.167, 5.415], [3.259, 9.254, 6.165], [3.869, 7.798, 8.533], [1.657, 8.867, 6.054], [5.261, 3.991, 6.168], [8.048, 1.449, 13.869], [8.22, 5.676, 10.71], [3.018, 5.977, 16.377], [4.216, 2.88, 5.543], [2.094, 10.245, 13.008], [1.146, 0.653, 13.933], [-0.158, 6.369, 13.745], [3.494, 3.243, 9.993], [1.594, 2.156, 5.937], [10.28, 0.24, 6.29], [2.362, 7.375, 8.961], [4.754, 7.921, 9.876], [1.372, 3.626, 11.62], [8.092, 7.309, 8.478], [5.992, 8.768, 12.485], [-0.016, 1.297, 13.016], [8.383, 1.652, 9.696], [3.715, 9.208, 7.735], [6.859, 1.655, 10.268], [9.122, 3.38, 12.192], [5.203, 6.975, 6.094], [9.851, 3.361, 14.56], [8.313, 3.641, 8.062], [5.409, 0.68, 13.35], [1.944, 4.999, 15.642], [0.012, 2.103, 8.088], [8.371, 8.241, 11.002], [4.516, 6.73, 7.534], [3.172, 1.799, 6.214], [5.078, 5.465, 5.468], [3.427, 1.845, 7.825], [0.505, 10.202, 15.053], [10.395, 7.098, 9.838], [3.462, 0.288, 5.658], [4.916, 3.97, 7.78], [2.007, 1.819, 14.635], [4.053, 10.054, 11.358], [9.313, 2.744, 8.956], [0.811, 8.608, 15.123], [0.502, 9.185, 8.396], [6.396, 6.372, 12.844], [3.656, 3.653, 22.496], [1.179, 1.898, 24.254], [3.988, 5.402, 24.308], [9.238, 1.895, 24.309], [1.179, 5.4, 24.255], [7.467, 3.246, 18.684], [9.686, 8.512, 18.066], [2.545, 8.899, 22.781], [6.428, 8.901, 24.253], [5.133, 7.148, 23.883], [-0.118, 3.645, 23.884], [3.656, 0.15, 22.497], [1.128, 7.15, 22.296], [-0.119, 7.146, 23.882], [9.144, 1.675, 16.984], [-0.266, 8.391, 20.307], [-0.116, 0.146, 23.884], [7.796, 8.898, 22.781], [7.743, 1.55, 20.711], [2.472, 5.22, 20.631], [8.908, 0.147, 22.496], [4.312, 3.821, 20.246], [6.378, 7.146, 22.296], [9.661, -0.157, 18.811], [1.179, 8.898, 24.254], [0.032, 5.557, 19.752], [6.43, 5.401, 24.256], [5.99, 0.814, 16.22], [4.539, 9.626, 19.891], [4.683, 5.918, 17.786], [5.558, 8.754, 15.342], [6.836, 0.514, 18.417], [1.337, 7.088, 20.096], [8.903, 1.702, 19.015], [2.544, 5.402, 22.781], [5.131, 0.149, 23.884], [3.987, 8.899, 24.308], [6.426, 1.898, 24.253], [6.717, 7.167, 19.998], [7.18, 5.154, 15.62], [9.239, 5.396, 24.306], [1.128, 3.649, 22.298], [2.118, 0.183, 18.929], [7.795, 1.896, 22.782], [7.795, 5.397, 22.781], [3.985, 1.902, 24.309], [8.948, 4.969, 16.676], [2.645, 2.636, 20.39], [-0.495, 3.472, 18.687], [8.906, 3.645, 22.497], [6.691, 5.534, 17.682], [2.545, 1.901, 22.781], [6.378, 0.148, 22.297], [6.735, 3.295, 16.139], [5.13, 3.65, 23.885], [5.945, 2.382, 17.776], [6.375, 3.65, 22.298], [5.407, 6.215, 15.708], [1.128, 0.151, 22.296], [8.906, 7.148, 22.494], [8.569, 5.058, 18.775], [0.675, 5.762, 14.978], [5.122, 5.776, 19.852], [6.177, 0.272, 20.289], [5.943, 8.153, 18.095], [3.657, 7.151, 22.494], [9.238, 8.896, 24.308], [0.647, -0.283, 20.252], [3.325, 7.318, 18.77], [0.926, 3.64, 20.223], [-0.161, 8.047, 16.268], [3.199, 9.224, 18.729], [0.034, 1.75, 20.372], [4.872, 6.985, 11.557], [2.264, 8.88, 20.74], [7.737, 5.525, 20.6], [6.845, 4.042, 13.812], [1.236, 8.38, 18.42], [7.958, 9.216, 16.72], [2.651, 4.341, 14.351], [2.403, 8.431, 15.341], [6.254, 9.506, 16.82], [10.067, 3.276, 16.491], [8.392, 7.135, 18.696], [4.477, 2.676, 15.04], [6.275, 2.076, 14.458], [6.88, 4.599, 11.847], [7.26, 8.982, 20.637], [4.0, 7.396, 14.879], [4.426, 3.918, 18.174], [7.78, 7.781, 12.771], [6.585, 0.222, 10.937], [0.319, 7.918, 13.678], [5.216, 5.18, 10.912], [5.206, 2.081, 19.812], [1.4, 3.953, 16.745], [4.032, 9.699, 17.276]]}, "run_times": ["melt and quench of 2 cells with the learned potential PET-MAD, 64 runs (170 atoms): 3,435 to 5,877 s each on 4 vCPUs (AMD EPYC, Intel Xeon).", "r²SCAN relaxation, 128 runs (170 atoms): 149 to 1,060 s each on 16 vCPUs (AMD EPYC, Intel Xeon).", "HSE06 single point, 3 runs (170 atoms): 478 to 799 s each on 16 vCPUs (AMD EPYC, Intel Xeon)."]}